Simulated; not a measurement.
{"formula": "BaGeSiS4", "space_group": "P2_1/m", "property": "point defect", "of": {"defect": "Al on Si's site"}, "method": {"name": "HSE06 supercell at one k-point, with the atoms held where r²SCAN+rVV10 left them after a search in PBEsol, and corrected for its size", "program": "VASP 6.6.1, with our DFT code for the band gap and the permittivities, and pydefect 0.10.1 for the correction", "known_error": "Only two deep acceptors' levels were checked, which were 0.06 and 0.13 eV deeper than measured; it binds localised holes less deeply than our study in r²SCAN, by up to 2 eV in the widest gaps."}, "notes": ["Charges from +1 to −1 were calculated, in a supercell of 56 atoms whose images lie 11.0 Å apart. There, at one k-point, VASP relaxed eight defect structures with PBEsol, and then, with r²SCAN+rVV10, the best at each charge that the defect held. A relaxation stops, often at its first step in the second functional, once it is predicted to gain under 4 meV more in the first or 8 meV in the second, and that gain is counted. One that runs out of steps may have up to 50 meV left. The size correction (after Kumagai and Oba) uses a static permittivity of 7.6 to 13.4 by axis.", "This Al has no valence electron left to give once the defect's charge is −1, so at +1 the further holes are on the host's atoms, some of which may have formed a new bond. Only the nearest neighbours are listed, so longer bonds may be left out.", "The remaining notes are on the crystal's structure and ground state.", "The gap in r²SCAN+rVV10 is typically 20 to 30% too narrow, by our tests."], "caution": "Some of these results are doubtful; see the notes after them.", "values": {"host_band_gap_eV": 3.4, "stable_charges": [1, -1], "further_charges_may_be_stable": true, "transition_levels": [{"charges": "+1/-1", "above_valence_band_eV": 0.8, "below_conduction_band_eV": 2.6}]}, "structure": {"cell": {"a": 7.4, "b": 6.544, "c": 7.726, "beta": 108.05}, "sites": [["Ba", "2e", 0.0119, 0.25, 0.2468], ["Ge", "2e", 0.4877, 0.25, 0.2361], ["Si", "2e", 0.3089, 0.25, 0.7722], ["S", "2e", 0.0718, 0.25, 0.8645], ["S", "2e", 0.585, 0.25, 0.9694], ["S", "4f", 0.2857, 0.5049, 0.5933]], "relaxed_in": "r²SCAN+rVV10", "starting_structure": "a calculated one from the Alexandria database"}, "ground_state": {"method": "r²SCAN+rVV10", "program": "our DFT code", "energy_above_hull_meV_per_atom": 30, "magnetic_order": "none"}, "notes_on_the_results": {"notes": ["VASP then ran HSE06 on four of the defect's structures and on the perfect cell, with the atoms held. Those are the states that were stable in r²SCAN or might become so, and the hybrid hasn't tested any other charge. The valence-band top is the perfect cell's highest level, moved by r²SCAN's step from its k-point to the true top, and the gap of 3.4 eV is HSE06's by our DFT code.", "As the Fermi level rises through the gap, the defect's charge goes from +1 to −1. (+1/−1) lies 0.80 eV above the valence-band top and 2.60 eV below the conduction-band bottom. It takes more than one electron at once, but there the charge 0 lies 0.04 eV higher, so near that a negative U isn't shown.", "Counting from the valence-band top, the study from r²SCAN+rVV10's energies, in the same gap, has (+1/0) unsettled at 0.41 eV; (0/−1) at 0.91 eV.", "At a charge of −1, it has 4 S at 2.20 to 2.25 Å, where Si had 4 S at 2.09 to 2.14 Å. At a charge of +1, it has 4 S at 2.19 to 2.34 Å, where Si had 4 S at 2.09 to 2.14 Å, and lies 1.4 Å off the site, and one S atom has moved 1.2 Å off its site.", "The study in r²SCAN traps a hole 0.91 eV from the valence-band top, at a charge of 0. Methods can differ by half an eV or more on such a carrier, even on one structure.", "HSE06 often makes so wide a gap too narrow, by a few tenths of an eV or, in the widest, by over 2 eV, so levels may lie further from one edge or both than is given, and one just inside the true gap may be missed."]}, "run_times": {"this_property": ["Our DFT code, r²SCAN single point (14 atoms, 24 k-points): 8 s on 4 vCPUs (Intel Xeon).", "Our DFT code, r²SCAN single point (14 atoms, 120 k-points): 7 s on 16 vCPUs (Intel Xeon).", "Our DFT code, r²SCAN single point with band energies, 2 runs (14 atoms, 24 k-points): 7 s (bands at 40 k-points) and 20 s (bands at 85 k-points) on 16 vCPUs (Intel Xeon).", "Our DFT code, r²SCAN single point with band energies, 3 runs (14 atoms): from 15 s (24 k-points, bands at 20 k-points) to 22 s (24 k-points, bands at 36 k-points) on 4 vCPUs (Intel Xeon), summing to 54 s.", "Our DFT code, HSE06 single point with band energies (14 atoms, 24 k-points, bands at 4 k-points): 6.1 min on 16 vCPUs (Intel Xeon).", "Our DFT code, r²SCAN DFPT Γ-point phonons, permittivity and Born charges with their ground state (14 atoms, 40 k-points, 144-point k-mesh for the field's response in a reduced basis): 6.1 min on 16 vCPUs (Intel Xeon).", "pydefect, finite-size charge corrections, 17 runs: 2 to 4 s each on 4 vCPUs (Intel Xeon), summing to 41 s.", "Its runs, timed or not, include those on the perfect crystal, and the semilocal search for the defect's structures."]}}